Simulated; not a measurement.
{"formula": "KZnB3O6", "space_group": "P-1", "property": "Bader charges", "method": {"name": "r²SCAN, with Bader's analysis of the density", "program": "our DFT code", "known_error": "In our tests on over 100 crystals, our DFT code's and VASP's mean charges of an element differed by 0.01 e in the median, and by about 0.3 e at most, in perchlorates, where our DFT code's match a calculation with all the electrons."}, "notes": ["Sites are numbered by element in the order of the structure's list, and are given only where an element's atoms differ by 0.05 e or more.", "A Bader charge is not an oxidation state: in a salt it's usually smaller, and in an alloy it also counts how the atoms share the space.", "Our own script averages the atoms' charges, and gives any maximum of the density on a bond between two like atoms of a non-metal or metalloid to those atoms.", "The remaining notes are on the crystal's structure and ground state.", "The gap in r²SCAN is typically 20 to 30% too narrow, by our tests."], "values": {"mean_charges_e": {"K": 0.88, "Zn": 1.38, "B": 2.42, "O": -1.59}, "charges_of_unlike_sites_e": {"O1": -1.51, "O2": -1.65, "O3": -1.53, "O4": -1.64, "O5": -1.55, "O6": -1.64}, "mean_basin_volumes_Å3": {"K": 19.4, "Zn": 11.5, "B": 1.5, "O": 16.5}}, "structure": {"cell": {"a": 6.737, "b": 6.927, "c": 7.058, "alpha": 63.16, "beta": 72.05, "gamma": 68.97}, "sites": [["K", "2i", 0.2413, 0.2049, 0.4212], ["Zn", "2i", 0.1733, 0.8522, 0.1284], ["B", "2i", 0.2033, 0.3165, 0.8331], ["B", "2i", 0.2555, 0.6805, 0.5662], ["B", "2i", 0.4039, 0.5055, 0.9057], ["O", "2i", 0.1292, 0.1389, 0.8815], ["O", "2i", 0.1761, 0.4931, 0.6342], ["O", "2i", 0.2198, 0.8513, 0.3798], ["O", "2i", 0.3032, 0.3276, 0.9675], ["O", "2i", 0.3585, 0.5832, 0.0841], ["O", "2i", 0.3617, 0.6862, 0.7013]], "relaxed_in": "r²SCAN", "starting_structure": "a measured one from the Crystallography Open Database"}, "ground_state": {"method": "r²SCAN", "program": "our DFT code", "energy_above_hull_meV_per_atom": 6, "magnetic_order": "none"}, "run_times": {"this_property": ["Our DFT code, r²SCAN single point with Bader charges (22 atoms, 150 k-points): 15 s on 16 vCPUs (AMD EPYC)."]}}